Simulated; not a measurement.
{"formula": "ScMgRuPd", "space_group": "P4mm", "property": "Bader charges", "method": {"name": "r²SCAN, with Bader's analysis of the density", "program": "our DFT code", "known_error": "In our tests on over 100 crystals, our DFT code's and VASP's mean charges of an element differed by 0.01 e in the median, and by about 0.3 e at most, in perchlorates, where our DFT code's match a calculation with all the electrons."}, "notes": ["A Bader charge is not an oxidation state: in a salt it's usually smaller, and in an alloy it also counts how the atoms share the space.", "Our own script averages the atoms' charges, and gives any maximum of the density on a bond between two like atoms of a non-metal or metalloid to those atoms.", "Electrons between the atoms, as in an electride, count as an atom's unless the density has a maximum there."], "values": {"mean_charges_e": {"Sc": 1.51, "Mg": 1.57, "Ru": -1.7, "Pd": -1.38}, "mean_basin_volumes_Å3": {"Sc": 10.2, "Mg": 5.5, "Ru": 24.6, "Pd": 24.4}}, "structure": {"cell": {"a": 3.219, "c": 6.237}, "sites": [["Sc", "1a", 0, 0, 0], ["Mg", "1a", 0, 0, 0.4767], ["Ru", "1b", 0.5, 0.5, 0.232], ["Pd", "1b", 0.5, 0.5, 0.7253]], "relaxed_in": "r²SCAN", "starting_structure": "a calculated one from the Alexandria database"}, "ground_state": {"method": "r²SCAN", "program": "our DFT code", "energy_above_hull_meV_per_atom": 70, "magnetic_order": "none"}, "run_times": {"this_property": ["Our DFT code, r²SCAN single point with Bader charges (4 atoms, 3,150 k-points): 20 s on 4 vCPUs (AMD EPYC)."]}}